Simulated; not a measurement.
{"formula": "K2PbCeS4", "space_group": "P2/m", "property": "relaxed structure and formation energy", "method": {"name": "r²SCAN+rVV10", "program": "dft", "known_error": "On compounds with a large volume per atom in our tests, it missed measured formation enthalpies by 0.06 eV per atom and volumes by 1.7% on average. Its competing phases and elements may have used any of our builds. Put on one zero, their energies agreed within 0.13 meV per atom in nine of ten, but about one magnetic run in fifty ended in another state."}, "notes": ["A learned potential took the relaxation's first steps, and DFT finished it. No distortion of lower symmetry was looked for, except any that an order of spins or orbitals brings, so the crystal may be unstable against one.", "The values with spin–orbit coupling rest on a further run, with no atom moved. All the others leave it out. In our tests on four compounds of Pb, formation energies lay 0.12 eV per atom below measured enthalpies on average without the coupling, and 0.03 below with it.", "The hull is built from a list of measured and predicted phases of these elements, in the same method. Most of those were relaxed by a learned potential and then loosely by DFT, which in a few left the potential's cell as it was.", "Without spin–orbit coupling, which lowers free atoms of Tl, Pb, Bi and Po, the cohesive energy is too high.", "A label such as K1 counts that element's sites, in the structure's order.", "The formation energy is relative to bcc K, fcc Pb, fcc Ce and orthorhombic S₈.", "Our list of phases has no other structure of this formula, so none was compared.", "r²SCAN leaves the 4f electron of trivalent Ce at the Fermi level, which can make an insulator a metal. A partly filled 4f shell has several states in r²SCAN, and a calculation can end in one that is up to 0.1 eV per atom above the lowest.", "Without spin–orbit coupling, the gap in r²SCAN+rVV10 of a compound of Pb, Bi or Po can be far wider than the real one, as it is in PbTe and Bi₂Te₃.", "With spin–orbit coupling a gap in r²SCAN+rVV10 is usually too narrow, so it needn't be nearer the real one than the gap without."], "caution": "Some of these results are doubtful; see the notes after them.", "structure": {"cell": {"a": 7.295, "b": 4.18, "c": 7.574, "beta": 108.12}, "sites": [["K", "1a", 0, 0, 0], ["K", "1e", 0.5, 0.5, 0], ["Pb", "1f", 0, 0.5, 0.5], ["Ce", "1g", 0.5, 0, 0.5], ["S", "2m", 0.2623, 0, 0.7106], ["S", "2n", 0.2815, 0.5, 0.2936]], "relaxed_in": "r²SCAN+rVV10", "before_relaxation": {"source": "a calculated one from the Alexandria database", "space_group": "P2/m", "cell": {"a": 7.36, "b": 4.223, "c": 7.684, "beta": 108.09}, "sites": [["K", "1a", 0, 0, 0], ["K", "1e", 0.5, 0.5, 0], ["Pb", "1f", 0, 0.5, 0.5], ["Ce", "1g", 0.5, 0, 0.5], ["S", "2m", 0.2631, 0, 0.7082], ["S", "2n", 0.2839, 0.5, 0.2968]]}}, "values": {"formation_energy_eV_per_atom": -1.559, "energy_above_hull_meV_per_atom": 0, "cohesive_energy_eV_per_atom": 4.26, "band_gap_eV": 0.62, "gap_is_direct": false, "least_direct_gap_eV": 0.66, "density_g_per_cm3": 4.19, "volume_Å3_per_atom": 27.44, "magnetic_order": "none", "formation_energy_with_spin_orbit_eV_per_atom": -1.529, "band_gap_with_spin_orbit_eV": 0.46, "least_direct_gap_with_spin_orbit_eV": 0.57, "dimensions_of_bonding": 3, "is_polar": false, "nearest_neighbours_Å": {"Ce–S": 2.7, "Pb–S": 2.94, "K–S": 3.11}, "neighbours": {"K1": "6 S (4 at 3.27 and 2 at 3.33 Å) [KS₆ octahedron, angles 79 to 101°]", "K2": "6 S (2 at 3.11 and 4 at 3.13 Å) [KS₆ octahedron, angles 78 to 102°]", "Pb": "6 S (2 at 2.94 and 4 at 2.95 Å) [PbS₆ octahedron, angles 81 to 99°]", "Ce": "6 S (2 at 2.70 and 4 at 2.79 Å) [CeS₆ octahedron, angles 83 to 97°]", "S1": "1 Ce at 2.70 Å, 2 Pb at 2.95 Å and 3 K (2 at 3.13 and 1 at 3.33 Å)", "S2": "2 Ce at 2.79 Å, 1 Pb at 2.94 Å and 3 K (1 at 3.11 and 2 at 3.27 Å)"}, "lowest_mixture_of_other_formulas": [{"formula": "K3PbCe2S6", "space_group": "C2/m", "share_of_atoms": 0.75, "formation_energy_eV_per_atom": -1.777, "structure_is_from": "Alexandria"}, {"formula": "K2Pb2S3", "space_group": "Fdd2", "share_of_atoms": 0.109, "formation_energy_eV_per_atom": -0.993, "structure_is_from": "our own calculations"}, {"formula": "K2S3", "space_group": "Cmc2_1", "share_of_atoms": 0.078, "formation_energy_eV_per_atom": -0.972, "structure_is_from": "the Materials Project"}, {"formula": "PbS", "space_group": "Fm-3m", "share_of_atoms": 0.062, "formation_energy_eV_per_atom": -0.671, "structure_is_from": "the Materials Project"}], "energy_above_that_mixture_meV_per_atom": 0}, "notes_on_the_results": {"notes": ["With a gap as narrow as this crystal's, r²SCAN+rVV10 can put the wrong valley lowest, as it does in Ge.", "Through its 6 S, Pb shares edges with 2 Pb and 4 Ce. Through its 6 S, Ce shares edges with 4 Pb and 2 Ce. That count leaves out K.", "The relaxed crystal is itself among the listed phases, one from Alexandria.", "No moments survive from a start with parallel spins.", "The band gap is indirect, from the zone-boundary point k = (0.5, 0, 0) to the zone-boundary point k = (0, 0.5, 0.5). The least direct gap lies at the zone-boundary point k = (0.5, 0, 0). Here k is in the reciprocal axes of the conventional cell.", "Spin–orbit coupling changes the gap by at most a third, and on average narrows the direct gaps by under a third of the least one, so the bands are taken not to be inverted by it.", "Its Ce comes out tetravalent, with no moment, which is doubtful in a compound without N, O, F or Cl: in our tests Ce was trivalent in all 30 such compounds that had a gap and a measured structure, though most of their formulas ask for that. So the real crystal, if it exists, may have moments on Ce, and then a narrower gap or none, whatever the method's usual error."]}, "run_times": {"relaxation_and_ground_state": ["The learned potential PET-MAD, first guess at the structure, which DFT may not use (8 atoms): 11 s on 4 vCPUs (AMD EPYC).", "r²SCAN+rVV10 single point, 3 runs (8 atoms): from 9 s (54 k-points) to 16 s (48 k-points, spin-polarised) on 4 vCPUs (AMD EPYC), summing to 35 s.", "r²SCAN+rVV10 single point (8 atoms, 256 k-points): 8 s on 16 vCPUs (AMD EPYC).", "r²SCAN+rVV10 relaxation (8 atoms, 80 k-points, 5 steps): 7 s on 16 vCPUs (AMD EPYC).", "r²SCAN+rVV10 single point with band energies (8 atoms, 96 k-points, bands at 182 k-points): 10 s on 16 vCPUs (AMD EPYC).", "r²SCAN+rVV10 single point with band energies (8 atoms, 96 k-points, bands at 50 k-points): 12 s on 4 vCPUs (AMD EPYC).", "r²SCAN+rVV10+SOC single point with band energies, 2 runs (8 atoms, 54 k-points): 11 s (bands at 12 k-points) and 11 s (with a search for the band edges over many further k-points) on 16 vCPUs (AMD EPYC).", "Together these used 16 vCPU-minutes."]}}